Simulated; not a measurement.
{"formula": "CaPd3S4", "space_group": "Pm-3n", "property": "electric field gradients and quadrupole couplings", "method": {"name": "r²SCAN", "program": "dft", "known_error": "In our tests on 74 crystals, 83 quadrupole couplings of various elements lay typically 10% from the measured ones, and within 25% four times in five, though small ones can be far off."}, "notes": ["The gradients are for atoms at rest. Vzz is the tensor's principal value of largest size. A coupling is the size of eQVzz/h, for the isotope's tabulated quadrupole moment Q (Stone, IAEA, INDC(NDS)-0833, 2021)."], "caution": "The crystal's structure or ground state is in some doubt; see the notes after the results.", "values": {"sites": {"Ca": {"Vzz_1e21_V_per_m2": 0.0}, "Pd": {"Vzz_1e21_V_per_m2": null}, "S": {"Vzz_1e21_V_per_m2": -16.0, "asymmetry": 0.0, "Vzz_axis": "along ⟨111⟩", "isotope": "33S", "quadrupole_coupling_size_MHz": 26.9, "highest_NQR_line_MHz": 13.4}}}, "structure": {"cell": {"a": 6.662}, "sites": [["Ca", "2a", 0, 0, 0], ["Pd", "6c", 0.25, 0, 0.5], ["S", "8e", 0.25, 0.25, 0.25]], "relaxed_in": "r²SCAN", "starting_structure": "a calculated one from the Open Quantum Materials Database"}, "ground_state": {"method": "r²SCAN", "program": "dft", "energy_above_hull_meV_per_atom": 31, "magnetic_order": "none"}, "notes_on_the_results": {"notes": ["In 10²¹ V/m², Vzz comes out as −3.57 (asymmetry 0.00) at Pd. That isn't given as a value, since it's what is left of large parts that cancel, on which our codes have disagreed.", "Among the atoms of S, Vzz lies along 4 different directions.", "By Löwdin's projections, S's p orbital along the axis of Vzz holds 1.76 electrons, and the two across it 1.42 each on average. These counts move charge from anions to cations, so they compare only between sites with like neighbours, and to about 0.03 electron. In our tests such counts followed large changes of a gradient, but not always those of about 10%.", "The remaining notes are on the crystal's structure and ground state.", "The ground state's bands, in r²SCAN, touch or overlap only slightly, and that functional can close a real gap."]}, "run_times": {"this_property": ["r²SCAN single point with electric field gradients (16 atoms, 128 k-points): 8 s on 4 vCPUs (AMD EPYC).", "r²SCAN single point (16 atoms, 128 k-points): 10 s on 4 vCPUs (AMD EPYC).", "Together these used 72 vCPU-seconds."]}}